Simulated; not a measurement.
{"formula": "KEuP4O12", "space_group": "P2_1", "property": "electric field gradients and quadrupole couplings", "method": {"name": "r²SCAN", "program": "dft", "known_error": "In our tests on 74 crystals, none a known magnet or with a U, 83 quadrupole couplings lay typically 10% from the measured ones, but small ones can be far off, and in four salts with nearly degenerate d orbitals Fe's Mössbauer splittings were mostly 1.6 to 3 times too large."}, "notes": ["The gradients are for atoms at rest. Vzz is the tensor's principal value of largest size. A coupling is the size of eQVzz/h, for the isotope's tabulated quadrupole moment Q (Stone, IAEA, INDC(NDS)-0833, 2021). A site's number counts its element's sites in the structure's order.", "Spin–orbit coupling is left out, which can move the gradients at and beside Eu. In our tests it moved some heavy elements' by next to nothing, and Bi's in Bi₂Se₃ by over half.", "The gradients are those of the magnetic state, whose order, uneven filling of the orbitals or slight distortion can give a site a gradient or an asymmetry that the structure's symmetry forbids. Where it makes a site's atoms differ, the largest is given. An NQR line leaves out the hyperfine field of that order, which would split it.", "The remaining notes are on the crystal's structure and ground state.", "r²SCAN puts Eu's filled 4f levels too high, which narrows the gap of a compound of divalent Eu or closes it, and its volume can be 5% too small. It also binds trivalent Eu too weakly, by about 0.6 eV for each Eu atom beyond its usual error, in our test against measurement.", "Beside the open 4f shell of trivalent Ce, Eu or Yb, the gap in r²SCAN usually opens at the 4f levels, and was 4 to 8 times too narrow in our tests on five oxides.", "r²SCAN can choose the wrong magnetic order, or give one to a crystal that really has none."], "caution": "Some of these results are doubtful; see the notes after them.", "values": {"sites": {"K": {"Vzz_1e21_V_per_m2": 2.39, "asymmetry": 0.7, "Vzz_axis": "at 77° to its shortest bond (to O)", "isotope": "39K", "quadrupole_coupling_size_MHz": 3.48, "highest_NQR_line_MHz": 1.88}, "Eu": {"Vzz_1e21_V_per_m2": null}, "P1": {"Vzz_1e21_V_per_m2": -6.79, "asymmetry": 0.49}, "P2": {"Vzz_1e21_V_per_m2": -7.61, "asymmetry": 0.58}, "P3": {"Vzz_1e21_V_per_m2": -7.99, "asymmetry": 0.71}, "P4": {"Vzz_1e21_V_per_m2": -6.92, "asymmetry": 0.45}, "O1": {"Vzz_1e21_V_per_m2": 8.31, "asymmetry": 0.2, "isotope": "17O", "quadrupole_coupling_size_MHz": 5.14, "highest_NQR_line_MHz": 1.53}, "O2": {"Vzz_1e21_V_per_m2": 13.3, "asymmetry": 0.47, "isotope": "17O", "quadrupole_coupling_size_MHz": 8.22, "highest_NQR_line_MHz": 2.37}, "O3": {"Vzz_1e21_V_per_m2": 8.74, "asymmetry": 0.17, "isotope": "17O", "quadrupole_coupling_size_MHz": 5.41, "highest_NQR_line_MHz": 1.61}, "O4": {"Vzz_1e21_V_per_m2": 8.52, "asymmetry": 0.25, "isotope": "17O", "quadrupole_coupling_size_MHz": 5.27, "highest_NQR_line_MHz": 1.56}, "O5": {"Vzz_1e21_V_per_m2": 8.39, "asymmetry": 0.38, "isotope": "17O", "quadrupole_coupling_size_MHz": 5.19, "highest_NQR_line_MHz": 1.52}, "O6": {"Vzz_1e21_V_per_m2": 13.9, "asymmetry": 0.29, "isotope": "17O", "quadrupole_coupling_size_MHz": 8.63, "highest_NQR_line_MHz": 2.55}, "O7": {"Vzz_1e21_V_per_m2": 8.42, "asymmetry": 0.28, "isotope": "17O", "quadrupole_coupling_size_MHz": 5.21, "highest_NQR_line_MHz": 1.54}, "O8": {"Vzz_1e21_V_per_m2": 13.5, "asymmetry": 0.37, "isotope": "17O", "quadrupole_coupling_size_MHz": 8.36, "highest_NQR_line_MHz": 2.44}, "O9": {"Vzz_1e21_V_per_m2": 8.75, "asymmetry": 0.21, "isotope": "17O", "quadrupole_coupling_size_MHz": 5.41, "highest_NQR_line_MHz": 1.61}, "O10": {"Vzz_1e21_V_per_m2": 8.76, "asymmetry": 0.23, "isotope": "17O", "quadrupole_coupling_size_MHz": 5.42, "highest_NQR_line_MHz": 1.61}, "O11": {"Vzz_1e21_V_per_m2": 8.42, "asymmetry": 0.18, "isotope": "17O", "quadrupole_coupling_size_MHz": 5.21, "highest_NQR_line_MHz": 1.55}, "O12": {"Vzz_1e21_V_per_m2": 14.5, "asymmetry": 0.3, "isotope": "17O", "quadrupole_coupling_size_MHz": 8.96, "highest_NQR_line_MHz": 2.64}}}, "structure": {"cell": {"a": 7.264, "b": 8.415, "c": 7.948, "beta": 91.8}, "sites": [["K", "2a", 0.231, 0.0087, 0.2799], ["Eu", "2a", 0.2645, 0.6928, 0.7556], ["P", "2a", 0.0646, 0.0701, 0.9031], ["P", "2a", 0.1185, 0.441, 0.3988], ["P", "2a", 0.3999, 0.2737, 0.8991], ["P", "2a", 0.5003, 0.0437, 0.6202], ["O", "2a", 0.0313, 0.2867, 0.3525], ["O", "2a", 0.0401, 0.5787, 0.2768], ["O", "2a", 0.0699, 0.6, 0.9626], ["O", "2a", 0.1104, 0.4985, 0.5753], ["O", "2a", 0.1821, 0.9268, 0.9274], ["O", "2a", 0.1876, 0.226, 0.8813], ["O", "2a", 0.3312, 0.9433, 0.613], ["O", "2a", 0.3275, 0.4302, 0.3441], ["O", "2a", 0.4168, 0.434, 0.8232], ["O", "2a", 0.4678, 0.2453, 0.0755], ["O", "2a", 0.468, 0.6457, 0.5297], ["O", "2a", 0.491, 0.6479, 0.2127]], "relaxed_in": "r²SCAN", "starting_structure": "a calculated one from the Materials Project"}, "ground_state": {"method": "r²SCAN", "program": "dft", "energy_above_hull_meV_per_atom": 0, "magnetic_order": "ferromagnetic", "kind_of_order_is_decided_in_this_method": false}, "notes_on_the_results": {"notes": ["In 10²¹ V/m², Vzz comes out as +4.11 (asymmetry 0.99) at Eu. That isn't given as a value, since the f shell isn't half full, and this calculation can't be relied on for which of its orbitals are filled.", "Where the asymmetry is near 1, Vzz's sign and axis say little.", "The remaining notes are on the crystal's structure and ground state.", "Its Eu has a moment of about 6 μB, which marks it as trivalent, or nearly so. The real trivalent ion has no moment in its ground state, since its orbital moment, which is left out here, cancels its spin. r²SCAN also puts its one empty majority-spin 4f level at or just above the Fermi level, which closes any real gap or makes it far too narrow.", "The magnetic order is undecided, since the lowest states are too close to rank with confidence."]}, "run_times": {"this_property": ["r²SCAN single point with electric field gradients (36 atoms, 96 k-points, spin-polarised): 3.5 min on 16 vCPUs (AMD EPYC)."]}}